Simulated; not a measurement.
{"formula": "Cr3AlC", "space_group": "Pm-3m", "property": "Bader charges", "method": {"name": "r²SCAN, with Bader's analysis of the density", "program": "our DFT code", "known_error": "In our tests on over 100 crystals, our DFT code's and VASP's mean charges of an element differed by 0.01 e in the median, and by about 0.3 e at most, in perchlorates, where our DFT code's match a calculation with all the electrons."}, "notes": ["A Bader charge is not an oxidation state: in a salt it's usually smaller, and in an alloy it also counts how the atoms share the space.", "Our own script averages the atoms' charges, and gives any maximum of the density on a bond between two like atoms of a non-metal or metalloid to those atoms.", "Electrons between the atoms, as in an electride, count as an atom's unless the density has a maximum there.", "The remaining notes are on the crystal's structure and ground state.", "r²SCAN puts the magnetic metals Cr, Fe and Co too low in energy beside many of their compounds, so one that has been made can seem unstable, most of all where that element is among its competing phases.", "r²SCAN can give a metal moments that are too large, or that the real one lacks, and can choose the wrong order."], "values": {"mean_charges_e": {"Cr": 0.53, "Al": 0.33, "C": -1.91}, "mean_basin_volumes_Å3": {"Cr": 12.2, "Al": 14.0, "C": 10.7}}, "structure": {"cell": {"a": 3.945}, "sites": [["Cr", "3c", 0, 0.5, 0.5], ["Al", "1a", 0, 0, 0], ["C", "1b", 0.5, 0.5, 0.5]], "relaxed_in": "r²SCAN", "starting_structure": "a calculated one from the Alexandria database"}, "ground_state": {"method": "r²SCAN", "program": "our DFT code", "energy_above_hull_meV_per_atom": 86, "magnetic_order": "ferromagnetic"}, "run_times": {"this_property": ["Our DFT code, r²SCAN single point with Bader charges (5 atoms, 2,048 k-points, spin-polarised): 21 s on 4 vCPUs (AMD EPYC)."]}}